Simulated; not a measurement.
{"formula": "HfNiZn5", "space_group": "P4/mmm", "property": "surface energy and work function", "of": {"face": "(0 0 1)", "terminations": ["HfZn, with 2 Zn at 1.85 Å beneath it as cut", "2 Zn, with Ni at 1.27 Å beneath it as cut"]}, "method": {"name": "r²SCAN on a slab", "program": "dft", "known_error": "In our r²SCAN tests, work functions were 0.2 eV too low on average and up to 0.7 (37 faces of 16 crystals), and five elements' mean surface energies within 21% of measurement; compounds' are untested."}, "notes": ["The slab has no spin, so any moment that Ni would take up at the face is left out.", "The surface stress is rough: in our test on one face of a metal, it went from 0.8 to 1.9 N/m with the mesh and the thickness.", "The cut breaks 23.3 Hf–Zn (2.78 Å), 23.3 Zn–Zn (2.78 Å) and 5.8 Hf–Ni (3.12 Å) bonds per nm², for the two new faces together.", "The slab's two sides differ, so its energy and stress are their means, and any pair of numbers is in the order of the terminations.", "The slab is bare and stoichiometric. A learned potential (PET-OMat) chose its cut and starting positions, from which r²SCAN relaxed it, with its middle held. A reconstruction may have been missed, and no other thickness was tried.", "The values leave out spin–orbit coupling."], "structure": {"cell": {"a": 4.141, "c": 6.248}, "sites": [["Hf", "1a", 0, 0, 0], ["Ni", "1b", 0, 0, 0.5], ["Zn", "1c", 0.5, 0.5, 0], ["Zn", "4i", 0, 0.5, 0.2968]], "relaxed_in": "r²SCAN", "starting_structure": "a calculated one from the Alexandria database", "slab": {"atoms": 21, "thickness_A": 18.7, "surface_cell": {"a": 4.14, "b": 4.14, "gamma": 90.0}}}, "values": {"mean_surface_energy_J_per_m2": 1.54, "work_function_eV": [3.65, 3.68], "mean_tensile_surface_stress_averaged_over_directions_N_per_m": 1.5, "outer_atoms_move_out_from_slab_middle_A": [{"Hf": -0.07, "Zn": -0.13}, {"Zn": -0.07}]}, "ground_state": {"method": "r²SCAN", "program": "dft", "energy_above_hull_meV_per_atom": 37, "magnetic_order": "none"}, "notes_on_the_results": {"notes": ["Another cut of this face gives 1.51 J/m²."]}, "run_times": {"this_property": ["The learned potential PET-OMat, first guess at the structure, which DFT may not use (7 atoms): 12 s on 4 vCPUs (Intel Xeon).", "The learned potential PET-OMat, screening and relaxations of candidate slabs, 3 runs (at most 112 atoms): from 58 s (1 face) to 6.4 min (13 faces) on 16 vCPUs (AMD EPYC), summing to 8.9 min.", "r²SCAN relaxation in a fixed cell, 4 runs (cell with vacuum): from 13 s (21 atoms, 81 k-points, 4 steps) to 36 s (35 atoms, 35 k-points, 5 steps) on 16 vCPUs (AMD EPYC), summing to 1.8 min.", "r²SCAN single point, 5 runs: from 11 s (14 atoms, 1,100 k-points) to 59 s (35 atoms, 70 k-points, cell with vacuum) on 16 vCPUs, summing to 2.8 min.", "r²SCAN single point, 3 runs (7 atoms): from 48 s (2,156 k-points) to 2.5 min (2,170 k-points) on 4 vCPUs (Intel Xeon), summing to 4.5 min.", "Together these used 3.9 vCPU-hours.", "These runs were for 4 cuts of its faces together."]}}